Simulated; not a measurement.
{"formula": "Fe2NiPt9", "space_group": "P4/mmm", "property": "orbital make-up of the electronic states", "method": {"name": "r²SCAN, with Löwdin's projections of the states", "program": "our DFT code", "known_error": "In our tests on 61 crystals, our DFT code and VASP agreed within 0.05 eV on a centre and 1 point on a share nine times in ten, but another choice of orbitals often changes a share by 10 to 60% of itself, and typically moves a centre by 0.1 eV, or by 0.3 for an early metal's d and 0.7 for a metal's p."}, "notes": ["Our DFT code projects the states on free atoms' orbitals, made orthogonal by Löwdin's method, and our own script averages over energy, so counts and shares are approximate.", "A shell's centre is the mean energy of the middle 80% of its filled states, over all its element's atoms, and its marks are the means around their 10% and 90% points. Its count includes its share of the bonds, so a formally empty shell has one too.", "Energies are from the Fermi level, and states are counted down to −12 eV. A shell may have gaps between its marks, so its centre is a mean and needn't be a level. Weight in a distant band can pull a mark far out, and the centre too.", "Densities of states are of both spins, and are converged to about 5%, except beside narrow peaks and in dips. Those at the Fermi level are averaged over about 0.1 eV, so beside a steep edge they take in its tail.", "The rest of the states lies in shells that aren't named, such as most elements' outer s, or in no orbital, as between the atoms. Most metals' empty p shells aren't projected on, so their neighbours' counts and shares take in part of that weight.", "These states are calculated without spin–orbit coupling, which would split Pt 5d.", "The remaining notes are on the crystal's structure and ground state.", "r²SCAN puts the magnetic metals Cr, Fe and Co too low in energy beside many of their compounds, so one that has been made can seem unstable, most of all where that element is among its competing phases.", "r²SCAN can give a metal moments that are too large, or that the real one lacks, and can choose the wrong order."], "structure": {"cell": {"a": 3.88, "c": 11.592}, "sites": [["Fe", "2g", 0, 0, 0.3285], ["Ni", "1a", 0, 0, 0], ["Pt", "1c", 0.5, 0.5, 0], ["Pt", "2e", 0, 0.5, 0.5], ["Pt", "2h", 0.5, 0.5, 0.3334], ["Pt", "4i", 0, 0.5, 0.167]], "relaxed_in": "r²SCAN", "starting_structure": "a calculated one from the Alexandria database"}, "values": {"filled_shells": {"Fe 3d": {"electrons_per_atom": 6.4, "centre_eV": -4.12, "lower_mark_eV": -6.2, "upper_mark_eV": -1.4}, "Ni 3d": {"electrons_per_atom": 8.7, "centre_eV": -1.72, "lower_mark_eV": -3.9, "upper_mark_eV": -0.4}, "Pt 5d": {"electrons_per_atom": 9.0, "centre_eV": -3.68, "lower_mark_eV": -6.3, "upper_mark_eV": -1.1}}, "states_at_the_fermi_level_per_eV_per_atom": 0.75, "mean_states_per_eV_per_atom_in_ranges_from_the_fermi_level": {"−1.5 to 0 eV": 1.07, "−0.3 to 0 eV": 0.89, "0 to 0.3 eV": 0.76, "0 to 1.5 eV": 0.8}, "shares_at_the_fermi_level_percent": {"Pt 5d": 67, "Ni 3d": 14, "Fe 3d": 9, "the rest": 10}, "states_at_the_fermi_level_per_eV_per_atom_of_its_element": {"Fe 3d": 0.39, "Ni 3d": 1.27, "Pt 5d": 0.67}}, "ground_state": {"method": "r²SCAN", "program": "our DFT code", "energy_above_hull_meV_per_atom": 13, "magnetic_order": "ferromagnetic"}, "notes_on_the_results": {"notes": ["Within 1.5 eV of the Fermi level the density of states, per eV and atom and averaged over about 0.1 eV, is highest (1.40) at −1.30 eV. Within 1.5 eV of the Fermi level it is lowest (0.30) at the upper end of that range."]}, "run_times": {"this_property": ["Our DFT code, r²SCAN single point with density of states (12 atoms, 243 k-points, 1,734-point k-mesh for the density of states, spin-polarised): 49 s on 16 vCPUs (AMD EPYC)."]}}